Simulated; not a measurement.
{"formula": "La2ScPd3Al4", "space_group": "P-4m2", "property": "Bader charges", "method": {"name": "r²SCAN, with Bader's analysis of the density", "program": "our DFT code", "known_error": "In our tests on over 100 crystals, our DFT code's and VASP's mean charges of an element differed by 0.01 e in the median, and by about 0.3 e at most, in perchlorates, where our DFT code's match a calculation with all the electrons."}, "notes": ["Sites are numbered by element in the order of the structure's list, and are given only where an element's atoms differ by 0.05 e or more.", "A Bader charge is not an oxidation state: in a salt it's usually smaller, and in an alloy it also counts how the atoms share the space.", "Our own script averages the atoms' charges, and gives any maximum of the density on a bond between two like atoms of a non-metal or metalloid to those atoms.", "Electrons between the atoms, as in an electride, count as an atom's unless the density has a maximum there."], "structure": {"cell": {"a": 4.298, "c": 11.351}, "sites": [["La", "2g", 0, 0.5, 0.2644], ["Sc", "1a", 0, 0, 0], ["Pd", "1b", 0.5, 0.5, 0], ["Pd", "2g", 0, 0.5, 0.6205], ["Al", "1c", 0.5, 0.5, 0.5], ["Al", "1d", 0, 0, 0.5], ["Al", "2g", 0, 0.5, 0.8423]], "relaxed_in": "r²SCAN", "starting_structure": "a calculated one from the Alexandria database"}, "values": {"mean_charges_e": {"La": 1.46, "Sc": 1.36, "Pd": -2.35, "Al": 0.69}, "charges_of_unlike_sites_e": {"Pd1": -1.74, "Pd2": -2.65, "Al1": 1.4, "Al2": 1.44, "Al3": -0.04}, "mean_basin_volumes_Å3": {"La": 22.9, "Sc": 13.3, "Pd": 30.5, "Al": 14.8}}, "ground_state": {"method": "r²SCAN", "program": "our DFT code", "energy_above_hull_meV_per_atom": 111, "magnetic_order": "none"}, "run_times": {"this_property": ["Our DFT code, r²SCAN single point with Bader charges (10 atoms, 384 k-points): 58 s on 4 vCPUs (Intel Xeon)."]}}